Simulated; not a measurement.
{"formula": "LaMg4Ir", "space_group": "Pmma", "property": "Bader charges", "method": {"name": "r²SCAN, with Bader's analysis of the density", "program": "our DFT code", "known_error": "In our tests on over 100 crystals, our DFT code's and VASP's mean charges of an element differed by 0.01 e in the median, and by about 0.3 e at most, in perchlorates, where our DFT code's match a calculation with all the electrons."}, "notes": ["Sites are numbered by element in the order of the structure's list, and are given only where an element's atoms differ by 0.05 e or more.", "A Bader charge is not an oxidation state: in a salt it's usually smaller, and in an alloy it also counts how the atoms share the space.", "Our own script averages the atoms' charges, and gives any maximum of the density on a bond between two like atoms of a non-metal or metalloid to those atoms.", "Electrons between the atoms, as in an electride, count as an atom's unless the density has a maximum there.", "The values leave out spin–orbit coupling."], "structure": {"cell": {"a": 8.454, "b": 4.419, "c": 7.502}, "sites": [["La", "2e", 0.25, 0, 0.4158], ["Mg", "2a", 0, 0, 0], ["Mg", "2f", 0.25, 0.5, 0.0337], ["Mg", "4j", 0.0661, 0.5, 0.7062], ["Ir", "2e", 0.25, 0, 0.7815]], "relaxed_in": "r²SCAN", "starting_structure": "a calculated one from the Alexandria database"}, "values": {"mean_charges_e": {"La": 1.09, "Mg": 0.88, "Ir": -4.61}, "charges_of_unlike_sites_e": {"Mg1": 1.32, "Mg2": 0.51, "Mg3": 0.84}, "mean_basin_volumes_Å3": {"La": 28.8, "Mg": 14.0, "Ir": 55.1}}, "ground_state": {"method": "r²SCAN", "program": "our DFT code", "energy_above_hull_meV_per_atom": 9, "magnetic_order": "none"}, "run_times": {"this_property": ["Our DFT code, r²SCAN single point with Bader charges (12 atoms, 320 k-points): 14 s on 16 vCPUs (AMD EPYC)."]}}